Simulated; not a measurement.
{"material": "amorphous Hf₇₄Ti₁₅Sc₁₁ oxide", "nominal_atomic_percent": {"Hf": 25.13, "O": 66.04, "Sc": 3.74, "Ti": 5.09}, "how_its_cells_were_made": "The learned potential PET-MAD-S 1.6 cooled 6 melts of about 100 atoms (starting temperature 4100 to 4500 K) at 91 to 280 K/ps, with its pressure corrected to DFT's, to 45% of their starting temperature, and then to 300 K in a few ps. VASP, in r²SCAN+rVV10 without spin, then relaxed each glass's atoms and volume at 0 K. Springs kept the hot anions from pairing. So fast a quench leaves more disorder than a real glass has, and the composition may really crystallise or unmix.", "cell": "Number 1 of 6. One cell's values scatter about the glass's.", "atoms_in_the_cell": {"Hf": 25, "O": 66, "Sc": 4, "Ti": 5}, "structure": {"method": "A learned potential's quench, last relaxed in r²SCAN+rVV10 by our DFT code.", "cubic_cell_side_angstrom": 10.641, "positions_angstrom": {"Hf": [[0.91, 10.49, 5.09], [8.27, 5.35, 3.24], [2.04, 6.54, 9.15], [2.33, 9.39, 0.8], [2.58, 4.26, 7.11], [9.62, 6.96, 0.5], [3.03, 1.84, 2.21], [9.68, 5.9, 8.04], [9.92, 9.67, 2.5], [3.21, 5.08, 4.15], [6.48, 6.27, 10.51], [6.68, 0.04, 5.02], [8.44, 7.67, 5.39], [8.11, 3.64, 6.18], [7.45, 8.53, 8.24], [3.45, 9.57, 7.7], [5.27, 6.23, 7.14], [6.8, 8.4, 2.47], [8.82, 2.15, 2.54], [0.94, 4.3, 1.13], [0.5, 2.85, 4.59], [3.75, 8.2, 4.42], [0.19, 9.28, 8.33], [8.89, 3.27, 9.89], [3.71, 6.48, 1.4]], "O": [[2.92, 7.64, 10.61], [9.53, 7.87, 7.24], [1.64, 2.92, 8.23], [3.65, 0.06, 1.41], [1.66, 4.32, 5.3], [9.64, 6.75, 4.02], [2.85, 8.31, 2.52], [0.98, 5.48, 7.72], [7.14, 6.93, 3.95], [10.07, 5.0, 10.12], [5.05, 1.3, 4.43], [10.37, 10.42, 6.68], [7.41, 1.33, 3.62], [8.86, 3.99, 8.07], [3.9, 2.65, 6.61], [1.96, 8.22, 7.93], [4.4, 7.94, 6.47], [2.13, 5.6, 2.43], [0.15, 7.37, 9.49], [10.27, 0.99, 3.83], [7.04, 1.74, 6.39], [9.3, 0.53, 1.25], [8.25, 6.91, 9.47], [0.36, 8.17, 1.52], [6.99, 4.2, 4.51], [8.97, 9.57, 9.27], [9.43, 3.63, 3.84], [3.96, 3.43, 3.32], [4.81, 0.27, 6.77], [7.55, 1.73, 10.44], [8.95, 5.52, 6.11], [5.56, 9.25, 3.94], [8.54, 8.71, 1.22], [7.45, 3.55, 2.02], [5.18, 2.05, 9.22], [2.83, 9.81, 5.54], [10.16, 1.63, 9.24], [4.15, 5.13, 5.87], [1.38, 3.15, 2.78], [2.24, 6.92, 4.76], [5.75, 7.26, 8.91], [7.78, 6.36, 1.49], [2.26, 5.2, 10.64], [1.62, 1.69, 5.89], [0.85, 10.11, 10.13], [6.51, 9.96, 9.36], [7.07, 6.99, 6.78], [6.56, 10.21, 1.27], [10.23, 5.6, 1.94], [6.23, 4.04, 7.29], [5.01, 2.1, 1.47], [10.05, 2.84, 0.94], [0.38, 8.94, 4.05], [3.61, 5.56, 8.29], [9.95, 2.57, 6.29], [3.69, 9.86, 9.65], [1.07, 0.15, 1.82], [1.9, 2.28, 0.46], [1.81, 0.17, 7.89], [8.25, 9.37, 3.83], [4.47, 6.48, 3.39], [7.24, 4.45, 10.05], [5.48, 7.61, 1.14], [2.51, 0.92, 3.89], [7.47, 9.42, 6.38], [4.96, 5.08, 0.55]], "Sc": [[5.93, 2.85, 3.34], [5.06, 0.32, 10.61], [0.85, 7.05, 3.28], [5.85, 3.23, 0.11]], "Ti": [[7.87, 10.48, 10.62], [0.57, 1.67, 7.6], [3.6, 1.11, 5.49], [5.56, 2.32, 7.43], [0.45, 1.14, 0.31]]}}, "density": {"method": "The volume that VASP's r²SCAN+rVV10 gave after the learned potential's quench.", "known_error": "It was 4% from the measured density (root mean square) in 45 oxide glasses and dense films.", "g_per_cm3": 8.18}, "thermal_conductivity": {"method": "Calculated by the harmonic theory of Allen and Feldman, in r²SCAN+rVV10 without spin, by our plane-wave PAW DFT code. That relaxed the cell's atoms again at its volume, to 0.003 eV/Å, and found its force constants by perturbation theory, at 500 eV and Γ. They were interpolated to 4×4×4 wavevectors, with the long-ranged forces of the Born charges. A mode's diffusivity sums its couplings to the others by the heat flux, and we gave that sum's delta function a Gaussian's standard deviation of 1.2 meV, which is four spacings of the lower half of the modes. The modes have Bose–Einstein statistics, and the structure is frozen at every temperature. Anharmonicity, the long free paths of sound waves, any electrons' heat and a film's interfaces are left out.", "known_error": "It usually reads low, and it failed its check on films. For about 55 bulk oxide glasses at room temperature, it gave a median 0.8 of the measured value, and 0.65 to 1.1 for eight in ten. About a quarter of those were measured as diffusivities, which we multiplied by our own heat capacities. For 19 oxide and nitride films the median was 0.8 too, but that range was 0.5 to 1.6, and it predicted the changes between one laboratory's films no better than assuming none. In–Zn and In–Ga–Zn oxides read 0.45 to 0.75, and no oxide of Hf or Zr could be checked. Other temperatures are nearly unchecked, and the cold values can be much lower still, as Si₃N₄'s was at 100 K.", "at_300_k_w_per_m_k": 0.852, "along_x_y_and_z_at_300_k_w_per_m_k": [0.82, 0.876, 0.859], "by_temperature_w_per_m_k": {"100 K": 0.389, "150 K": 0.558, "200 K": 0.688, "250 K": 0.783, "300 K": 0.852, "400 K": 0.937, "500 K": 0.984, "600 K": 1.01}}, "dielectric_response": {"method": "Perturbation theory in r²SCAN+rVV10 by our DFT code, on a shifted 2×2×2 mesh, with the ions' part from the harmonic modes at Γ. One soft mode can dominate that part in a cell.", "known_error": "These weren't themselves checked against measurements. In 356 oxide cells both constants were a median 2% above those of a method in VASP, whose static constant erred by about 25% against measured oxides. That one was 1.6 to 1.8 times too high for five of nine films with much La or Zr, and only 0.4 to 0.6 of the four highest measured constants, those of Nb₂O₅, SrTa₂O₆, LaLuO₃ and a bismuth borate.", "electronic_dielectric_constant": 4.53, "static_dielectric_constant": 21.8, "mean_born_charges_e": {"Hf": 5.12, "O": -2.52, "Sc": 3.85, "Ti": 4.61}}, "notes_on_the_results": {"remarks": ["1 of the 6 melts showed Bragg peaks at first, and ended amorphous only when cooled again, faster."]}, "run_times": ["r²SCAN+rVV10 relaxation, perturbation theory with a field and Allen–Feldman sums in our DFT code (100 atoms): 734 s on 16 vCPUs (AMD EPYC)."]}